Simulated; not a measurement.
{"formula": "NiAuZn", "space_group": "Cm", "property": "relaxed structure and formation energy", "method": {"name": "r²SCAN", "program": "our DFT code", "known_error": "On alloys and other crystals with few anions or none in our tests, it missed measured formation enthalpies by 0.05 eV per atom and volumes by 1.5% on average. Its competing phases and elements may have used any of our builds. Put on one zero, their energies agreed within 0.13 meV per atom in nine of ten, but about one magnetic run in fifty ended in another state."}, "notes": ["A learned potential took the relaxation's first steps, and DFT finished it. No distortion of lower symmetry was looked for, except any that an order of spins or orbitals brings, so the crystal may be unstable against one.", "The values with spin–orbit coupling rest on a further run, with no atom moved. All the others leave it out. In our tests on six compounds, our DFT code and VASP differed by 0.01 eV per atom on average in the coupling's effect on the formation energy.", "The hull is built from a list of measured and predicted phases of these elements, in the same method. Most of those were relaxed by a learned potential and then loosely by DFT, which in a few left the potential's cell as it was.", "In our tests the cohesive energies of 22 transition metals missed by 0.4 eV per atom on average, and a compound carries its elements' errors in proportion.", "The states at the Fermi level are averaged over about 0.1 eV.", "A label such as Ni1 counts that element's sites, in the structure's order.", "The formation energy is relative to ferromagnetic fcc Ni, fcc Au and hcp Zn.", "Our list of phases has no other structure of this formula, so none was compared."], "structure": {"cell": {"a": 8.371, "b": 3.793, "c": 5.416, "beta": 106.01}, "sites": [["Ni", "2a", 0, 0, 0], ["Ni", "2a", 0.3466, 0, 0.6953], ["Au", "2a", 0.0132, 0, 0.527], ["Au", "2a", 0.6775, 0, 0.3105], ["Zn", "2a", 0.3471, 0, 0.1542], ["Zn", "2a", 0.6809, 0, 0.8286]], "relaxed_in": "r²SCAN", "before_relaxation": {"source": "a calculated one from the Alexandria database", "space_group": "Cm", "cell": {"a": 8.526, "b": 3.82, "c": 5.508, "beta": 106.27}, "sites": [["Ni", "2a", 0, 0, 0], ["Ni", "2a", 0.3459, 0, 0.6956], ["Au", "2a", 0.0126, 0, 0.5274], ["Au", "2a", 0.6776, 0, 0.3136], ["Zn", "2a", 0.3477, 0, 0.1563], ["Zn", "2a", 0.68, 0, 0.8308]]}}, "values": {"formation_energy_eV_per_atom": -0.129, "energy_above_hull_meV_per_atom": 50, "cohesive_energy_eV_per_atom": 3.31, "band_gap_eV": 0.0, "states_at_fermi_level_per_eV_per_atom": 0.3, "unenhanced_sommerfeld_coefficient_mJ_per_K2_per_mol_of_atoms": 0.71, "density_g_per_cm3": 12.9, "volume_Å3_per_atom": 13.77, "magnetic_order": "none", "formation_energy_with_spin_orbit_eV_per_atom": -0.143, "band_gap_with_spin_orbit_eV": 0.0, "states_at_fermi_level_with_spin_orbit_per_eV_per_atom": 0.31, "dimensions_of_bonding": 3, "is_polar": true, "nearest_neighbours_Å": {"Ni–Zn": 2.48, "Ni–Au": 2.59, "Au–Zn": 2.62}, "neighbours": {"Ni1": "6 Zn at 2.55 to 2.79 Å, 4 Au (1 at 2.59, 2 at 2.69 and 1 at 2.83 Å) and 2 Ni at 2.61 Å [cuboctahedron]", "Ni2": "5 Zn at 2.48 to 2.93 Å, 2 Ni at 2.61 Å and 5 Au (2 at 2.66, 1 at 2.69 and 2 at 2.88 Å) [cuboctahedron]", "Au1": "5 Ni at 2.59 to 2.83 Å, 4 Zn (2 at 2.64 and 2 at 2.84 Å) and 3 Au (1 at 2.73 and 2 at 2.78 Å) [cuboctahedron]", "Au2": "5 Zn at 2.62 to 2.80 Å, 4 Ni (2 at 2.69 and 2 at 2.88 Å) and 3 Au (1 at 2.73 and 2 at 2.78 Å) [cuboctahedron]", "Zn1": "5 Ni at 2.48 to 2.93 Å, 5 Au (2 at 2.64, 1 at 2.66 and 2 at 2.84 Å) and 2 Zn at 2.70 Å [cuboctahedron]", "Zn2": "6 Ni at 2.57 to 2.74 Å, 4 Au (1 at 2.62, 2 at 2.64 and 1 at 2.80 Å) and 2 Zn at 2.70 Å [cuboctahedron]"}, "lowest_mixture_of_other_formulas": [{"formula": "Au3Zn", "space_group": "Cmce", "share_of_atoms": 0.444, "formation_energy_eV_per_atom": -0.149, "structure_is_from": "the Materials Project"}, {"formula": "NiZn", "space_group": "P4/mmm", "share_of_atoms": 0.444, "formation_energy_eV_per_atom": -0.254, "structure_is_from": "the Materials Project"}, {"formula": "Ni", "share_of_atoms": 0.111}], "energy_above_that_mixture_meV_per_atom": 50}, "notes_on_the_results": {"notes": ["No lower state came from starting with parallel or opposed spins."]}, "run_times": {"relaxation_and_ground_state": ["The learned potential PET-OMat, first guess at the structure, which DFT may not use (6 atoms): 10 s on 4 vCPUs (Intel Xeon).", "Our DFT code, r²SCAN single point, 7 runs (6 atoms): from 8 s (450 k-points, light settings) to 34 s (450 k-points, spin-polarised, light settings) on 4 vCPUs, summing to 2.2 min.", "Our DFT code, r²SCAN single point, 5 runs: from 7 s (6 atoms, 1,323 k-points) to 26 s (12 atoms, 200 k-points, spin-polarised, light settings) on 16 vCPUs, summing to 76 s.", "Our DFT code, r²SCAN relaxation (6 atoms, 480 k-points, 5 steps): 14 s on 16 vCPUs (Intel Xeon).", "Our DFT code, r²SCAN single point with band energies (6 atoms, 576 k-points, bands at 761 k-points): 13 s on 16 vCPUs (AMD EPYC).", "Our DFT code, r²SCAN single point with density of states (6 atoms, 240 k-points, 1,920-point k-mesh for the density of states): 8 s on 16 vCPUs (AMD EPYC).", "Our DFT code, r²SCAN+SOC single point with density of states (6 atoms, 240 k-points, 1,920-point k-mesh for the density of states): 21 s on 16 vCPUs (AMD EPYC).", "Together these used 45 vCPU-minutes."]}}